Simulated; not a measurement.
{"material": "Li in Cu", "family": "solutes and stacking faults in copper", "design": {"metal": "Cu", "solute": "Li"}, "subject": "A solute's effect on the intrinsic stacking fault of an fcc metal", "method": "The DFT code: r²SCAN with PAW at 420 eV and Gaussian smearing of 0.2 eV, extrapolated to none. Periodic stacks of six close-packed layers of four atoms, with and without an intrinsic fault, have their atoms relaxed in a fixed cell, on a mesh of 15×15×5 k-points, or 17×17×6 in Cu. A solute's volume comes from the stress in a cube of 108 atoms, which the learned potential PET-OMat relaxes first. It has 6×6×6 k-points, or 3×3×3 where a solute off centre leaves too little symmetry, which moved three solutes' volumes by 0.3 to 0.8 Å³. Solutes from Ti to Co, Nb to Ru and Ta to Os are given a starting spin. If PET-OMat finds that a rattle lowers any stack with the solute, all four start from its rattled minima. Those stacks, and the ones with spin in Ag or Au, have 11×11×4 k-points, or 13×13×5 in Cu. Those with Fe or Co have 9×9×3, which moved their unrelaxed slopes by under 0.2 mJ/m². They are also relaxed from four random fillings of that atom's d shell, and the lowest state counts.", "check_against_measurements": {"summary": "Six pure metals' faults were compared with the medians of electron microscopy's values (among them Cockayne 1971, Stobbs 1971, Jenkins 1972, Carter 1977, Mills 1989 and Balk 2001), and the ratio between two of them was about 30% off. Five solutes' slopes were 1.6 mJ/m² off for each at.%, against 2.7 for predicting no change: Sn in Ag (Ruff 1967), and in Cu, where ours were all steeper, Al (Carter 1977 and others), Mn (Phil. Mag. A 56, 161, 1987), Zn (Howie 1961) and Ge (J. Phys. Soc. Japan 18 Suppl. II, 118, 1963), the last two being single alloys of 8 to 10 at.% that we set against other studies' pure Cu. A sixth, Mg in Al (Kritzinger 1967), whose measured change is within its own error, was missed by 36. Those slopes took the pure metal as the zero. After tests in thicker stacks the third layer replaced it, and the same five are then 0.95 mJ/m² off, which is no fresh test. Differences between solutes were tested only within Cu, while nothing checks a solute in Au or the added volume.", "properties": {"slope of the stacking-fault energy": {"bar": "missed, with an error of 1.6 mJ/m² on five solutes in Cu and Ag, which is just at the bar and beats the 2.7 of predicting no change, though counting an imprecise measurement in Al would make both about 15, and the slope's zero has since been changed", "least_change_taken_as_resolved": "2.4 mJ/m² per at.%"}}}, "limits": "All is at 0 K. The solute takes the place of a metal atom and lies at random, so it doesn't gather at the fault, and whether it would dissolve or precipitate isn't tested. Each solute has six images of itself two bond lengths away in its layer, with their spins parallel. The third layer is the slope's zero, which leaves out whatever the solute does from afar, as by swelling the lattice. For six solutes in Cu, five of them picked since their third layer lay far from the pure metal's value, stacks of twelve layers gave slopes within 1.0 mJ/m² of these with their own farthest layer as the zero, and within 2.6 with the pure metal as the zero. All four slopes that were checked in Cu were 0.4 to 1.2 mJ/m² too negative, so the sign of a slope smaller than that is unsure. Lower states are sought only in the stacks with Fe or Co, from four other starts, which may miss one. Any other cell with spin starts from one state.", "values": [{"property": "volume that one dissolved atom adds", "value": 0.374, "unit": "Å³"}, {"property": "stacking-fault energy of the pure metal", "value": 51.074, "unit": "mJ/m²"}, {"property": "slope of the stacking-fault energy", "value": -1.198, "unit": "mJ/m² per at.%"}], "report": "Cu is fcc here, with a = 3.577 Å and a bulk modulus of 163 GPa.\nIn the grain, Li (in place of one Cu, 12 neighbours at 2.54 Å and the next at 3.56) changes the volume by +0.37 Å³, or +3% of one Cu atom's. The learned potential PET-OMat relaxed that cell, and r²SCAN's forces on it were too small to ask for a further step.\nAt 0 K, the intrinsic stacking fault of pure Cu costs 51.1 mJ/m². With Li as a quarter of the first, second or third layer from the fault, it costs 38.0, 50.6 or 51.8. In so thin a stack the solute's images can shift all three alike, so the third is taken as the zero. A random solution has the first two's differences from it on both sides of the fault, so each at.% changes the fault's energy by -1.20 mJ/m².", "cells": [{"cell": "clean grain", "dft_version": "0.2.0", "k_mesh": [6, 6, 6], "energy_eV": -716173.368090774, "stress_GPa": [[-0.0239, 0.0, -0.0], [0.0, -0.0239, -0.0], [-0.0, -0.0, -0.0239]], "total_site_moment_bohr_magnetons": 0.0, "start_made_by": "the ideal lattice", "start_angstrom": {"symbols": ["Cu", "Cu", "Cu", "Cu", "Cu", "Cu", "Cu", "Cu", "Cu", "Cu", "Cu", "Cu", "Cu", "Cu", "Cu", "Cu", "Cu", "Cu", "Cu", "Cu", "Cu", "Cu", "Cu", "Cu", "Cu", "Cu", "Cu", "Cu", "Cu", "Cu", "Cu", "Cu", "Cu", "Cu", "Cu", "Cu", "Cu", "Cu", "Cu", "Cu", "Cu", "Cu", "Cu", "Cu", "Cu", "Cu", "Cu", "Cu", "Cu", "Cu", "Cu", "Cu", "Cu", "Cu", "Cu", "Cu", "Cu", "Cu", "Cu", "Cu", "Cu", "Cu", "Cu", "Cu", "Cu", "Cu", "Cu", "Cu", "Cu", "Cu", "Cu", "Cu", "Cu", "Cu", "Cu", "Cu", "Cu", "Cu", "Cu", "Cu", "Cu", "Cu", "Cu", "Cu", "Cu", "Cu", "Cu", "Cu", "Cu", "Cu", "Cu", "Cu", "Cu", "Cu", "Cu", "Cu", "Cu", "Cu", "Cu", "Cu", "Cu", "Cu", "Cu", "Cu", "Cu", "Cu", "Cu", "Cu"], "cell": [[10.7304, 0.0, 0.0], [0.0, 10.7304, 0.0], [0.0, 0.0, 10.7304]], "positions": [[0.0, 0.0, 0.0], [0.0, 1.7884, 1.7884], [1.7884, 0.0, 1.7884], [1.7884, 1.7884, 0.0], [0.0, 0.0, 3.5768], [0.0, 1.7884, 5.3652], [1.7884, 0.0, 5.3652], [1.7884, 1.7884, 3.5768], [0.0, 0.0, 7.1536], [0.0, 1.7884, 8.942], [1.7884, 0.0, 8.942], [1.7884, 1.7884, 7.1536], [0.0, 3.5768, 0.0], [0.0, 5.3652, 1.7884], [1.7884, 3.5768, 1.7884], [1.7884, 5.3652, 0.0], [0.0, 3.5768, 3.5768], [0.0, 5.3652, 5.3652], [1.7884, 3.5768, 5.3652], [1.7884, 5.3652, 3.5768], [0.0, 3.5768, 7.1536], [0.0, 5.3652, 8.942], [1.7884, 3.5768, 8.942], [1.7884, 5.3652, 7.1536], [0.0, 7.1536, 0.0], [0.0, 8.942, 1.7884], [1.7884, 7.1536, 1.7884], [1.7884, 8.942, 0.0], [0.0, 7.1536, 3.5768], [0.0, 8.942, 5.3652], [1.7884, 7.1536, 5.3652], [1.7884, 8.942, 3.5768], [0.0, 7.1536, 7.1536], [0.0, 8.942, 8.942], [1.7884, 7.1536, 8.942], [1.7884, 8.942, 7.1536], [3.5768, 0.0, 0.0], [3.5768, 1.7884, 1.7884], [5.3652, 0.0, 1.7884], [5.3652, 1.7884, 0.0], [3.5768, 0.0, 3.5768], [3.5768, 1.7884, 5.3652], [5.3652, 0.0, 5.3652], [5.3652, 1.7884, 3.5768], [3.5768, 0.0, 7.1536], [3.5768, 1.7884, 8.942], [5.3652, 0.0, 8.942], [5.3652, 1.7884, 7.1536], [3.5768, 3.5768, 0.0], [3.5768, 5.3652, 1.7884], [5.3652, 3.5768, 1.7884], [5.3652, 5.3652, 0.0], [3.5768, 3.5768, 3.5768], [3.5768, 5.3652, 5.3652], [5.3652, 3.5768, 5.3652], [5.3652, 5.3652, 3.5768], [3.5768, 3.5768, 7.1536], [3.5768, 5.3652, 8.942], [5.3652, 3.5768, 8.942], [5.3652, 5.3652, 7.1536], [3.5768, 7.1536, 0.0], [3.5768, 8.942, 1.7884], [5.3652, 7.1536, 1.7884], [5.3652, 8.942, 0.0], [3.5768, 7.1536, 3.5768], [3.5768, 8.942, 5.3652], [5.3652, 7.1536, 5.3652], [5.3652, 8.942, 3.5768], [3.5768, 7.1536, 7.1536], [3.5768, 8.942, 8.942], [5.3652, 7.1536, 8.942], [5.3652, 8.942, 7.1536], [7.1536, 0.0, 0.0], [7.1536, 1.7884, 1.7884], [8.942, 0.0, 1.7884], [8.942, 1.7884, 0.0], [7.1536, 0.0, 3.5768], [7.1536, 1.7884, 5.3652], [8.942, 0.0, 5.3652], [8.942, 1.7884, 3.5768], [7.1536, 0.0, 7.1536], [7.1536, 1.7884, 8.942], [8.942, 0.0, 8.942], [8.942, 1.7884, 7.1536], [7.1536, 3.5768, 0.0], [7.1536, 5.3652, 1.7884], [8.942, 3.5768, 1.7884], [8.942, 5.3652, 0.0], [7.1536, 3.5768, 3.5768], [7.1536, 5.3652, 5.3652], [8.942, 3.5768, 5.3652], [8.942, 5.3652, 3.5768], [7.1536, 3.5768, 7.1536], [7.1536, 5.3652, 8.942], [8.942, 3.5768, 8.942], [8.942, 5.3652, 7.1536], [7.1536, 7.1536, 0.0], [7.1536, 8.942, 1.7884], [8.942, 7.1536, 1.7884], [8.942, 8.942, 0.0], [7.1536, 7.1536, 3.5768], [7.1536, 8.942, 5.3652], [8.942, 7.1536, 5.3652], [8.942, 8.942, 3.5768], [7.1536, 7.1536, 7.1536], [7.1536, 8.942, 8.942], [8.942, 7.1536, 8.942], [8.942, 8.942, 7.1536]]}, "relaxed_by_dft_angstrom": {"symbols": ["Cu", "Cu", "Cu", "Cu", "Cu", "Cu", "Cu", "Cu", "Cu", "Cu", "Cu", "Cu", "Cu", "Cu", "Cu", "Cu", "Cu", "Cu", "Cu", "Cu", "Cu", "Cu", "Cu", "Cu", "Cu", "Cu", "Cu", "Cu", "Cu", "Cu", "Cu", "Cu", "Cu", "Cu", "Cu", "Cu", "Cu", "Cu", "Cu", "Cu", "Cu", "Cu", "Cu", "Cu", "Cu", "Cu", "Cu", "Cu", "Cu", "Cu", "Cu", "Cu", "Cu", "Cu", "Cu", "Cu", "Cu", "Cu", "Cu", "Cu", "Cu", "Cu", "Cu", "Cu", "Cu", "Cu", "Cu", "Cu", "Cu", "Cu", "Cu", "Cu", "Cu", "Cu", "Cu", "Cu", "Cu", "Cu", "Cu", "Cu", "Cu", "Cu", "Cu", "Cu", "Cu", "Cu", "Cu", "Cu", "Cu", "Cu", "Cu", "Cu", "Cu", "Cu", "Cu", "Cu", "Cu", "Cu", "Cu", "Cu", "Cu", "Cu", "Cu", "Cu", "Cu", "Cu", "Cu", "Cu"], "cell": [[10.7304, 0.0, 0.0], [0.0, 10.7304, 0.0], [0.0, 0.0, 10.7304]], "positions": [[-0.0, -0.0, -0.0], [-0.0, 1.7884, 1.7884], [1.7884, -0.0, 1.7884], [1.7884, 1.7884, -0.0], [-0.0, -0.0, 3.5768], [-0.0, 1.7884, 5.3652], [1.7884, -0.0, 5.3652], [1.7884, 1.7884, 3.5768], [-0.0, -0.0, 7.1536], [-0.0, 1.7884, 8.942], [1.7884, -0.0, 8.942], [1.7884, 1.7884, 7.1536], [-0.0, 3.5768, -0.0], [-0.0, 5.3652, 1.7884], [1.7884, 3.5768, 1.7884], [1.7884, 5.3652, -0.0], [-0.0, 3.5768, 3.5768], [-0.0, 5.3652, 5.3652], [1.7884, 3.5768, 5.3652], [1.7884, 5.3652, 3.5768], [-0.0, 3.5768, 7.1536], [-0.0, 5.3652, 8.942], [1.7884, 3.5768, 8.942], [1.7884, 5.3652, 7.1536], [-0.0, 7.1536, -0.0], [-0.0, 8.942, 1.7884], [1.7884, 7.1536, 1.7884], [1.7884, 8.942, -0.0], [-0.0, 7.1536, 3.5768], [-0.0, 8.942, 5.3652], [1.7884, 7.1536, 5.3652], [1.7884, 8.942, 3.5768], [-0.0, 7.1536, 7.1536], [-0.0, 8.942, 8.942], [1.7884, 7.1536, 8.942], [1.7884, 8.942, 7.1536], [3.5768, -0.0, -0.0], [3.5768, 1.7884, 1.7884], [5.3652, -0.0, 1.7884], [5.3652, 1.7884, -0.0], [3.5768, -0.0, 3.5768], [3.5768, 1.7884, 5.3652], [5.3652, -0.0, 5.3652], [5.3652, 1.7884, 3.5768], [3.5768, -0.0, 7.1536], [3.5768, 1.7884, 8.942], [5.3652, -0.0, 8.942], [5.3652, 1.7884, 7.1536], [3.5768, 3.5768, -0.0], [3.5768, 5.3652, 1.7884], [5.3652, 3.5768, 1.7884], [5.3652, 5.3652, -0.0], [3.5768, 3.5768, 3.5768], [3.5768, 5.3652, 5.3652], [5.3652, 3.5768, 5.3652], [5.3652, 5.3652, 3.5768], [3.5768, 3.5768, 7.1536], [3.5768, 5.3652, 8.942], [5.3652, 3.5768, 8.942], [5.3652, 5.3652, 7.1536], [3.5768, 7.1536, -0.0], [3.5768, 8.942, 1.7884], [5.3652, 7.1536, 1.7884], [5.3652, 8.942, -0.0], [3.5768, 7.1536, 3.5768], [3.5768, 8.942, 5.3652], [5.3652, 7.1536, 5.3652], [5.3652, 8.942, 3.5768], [3.5768, 7.1536, 7.1536], [3.5768, 8.942, 8.942], [5.3652, 7.1536, 8.942], [5.3652, 8.942, 7.1536], [7.1536, -0.0, -0.0], [7.1536, 1.7884, 1.7884], [8.942, -0.0, 1.7884], [8.942, 1.7884, -0.0], [7.1536, -0.0, 3.5768], [7.1536, 1.7884, 5.3652], [8.942, -0.0, 5.3652], [8.942, 1.7884, 3.5768], [7.1536, -0.0, 7.1536], [7.1536, 1.7884, 8.942], [8.942, -0.0, 8.942], [8.942, 1.7884, 7.1536], [7.1536, 3.5768, -0.0], [7.1536, 5.3652, 1.7884], [8.942, 3.5768, 1.7884], [8.942, 5.3652, -0.0], [7.1536, 3.5768, 3.5768], [7.1536, 5.3652, 5.3652], [8.942, 3.5768, 5.3652], [8.942, 5.3652, 3.5768], [7.1536, 3.5768, 7.1536], [7.1536, 5.3652, 8.942], [8.942, 3.5768, 8.942], [8.942, 5.3652, 7.1536], [7.1536, 7.1536, -0.0], [7.1536, 8.942, 1.7884], [8.942, 7.1536, 1.7884], [8.942, 8.942, -0.0], [7.1536, 7.1536, 3.5768], [7.1536, 8.942, 5.3652], [8.942, 7.1536, 5.3652], [8.942, 8.942, 3.5768], [7.1536, 7.1536, 7.1536], [7.1536, 8.942, 8.942], [8.942, 7.1536, 8.942], [8.942, 8.942, 7.1536]]}}, {"cell": "grain with one Li", "site": "in place of one Cu, 12 neighbours at 2.54 Å and the next at 3.56", "energy_from_the_grain_eV": 0.0, "k_mesh": [6, 6, 6], "energy_eV": -709747.3189555486, "stress_GPa": [[-0.0733, 0.0, -0.0], [0.0, -0.0733, -0.0], [-0.0, -0.0, -0.0733]], "total_site_moment_bohr_magnetons": 0.0, "start_made_by": "relaxation in the learned potential PET-OMat", "start_angstrom": {"symbols": ["Li", "Cu", "Cu", "Cu", "Cu", "Cu", "Cu", "Cu", "Cu", "Cu", "Cu", "Cu", "Cu", "Cu", "Cu", "Cu", "Cu", "Cu", "Cu", "Cu", "Cu", "Cu", "Cu", "Cu", "Cu", "Cu", "Cu", "Cu", "Cu", "Cu", "Cu", "Cu", "Cu", "Cu", "Cu", "Cu", "Cu", "Cu", "Cu", "Cu", "Cu", "Cu", "Cu", "Cu", "Cu", "Cu", "Cu", "Cu", "Cu", "Cu", "Cu", "Cu", "Cu", "Cu", "Cu", "Cu", "Cu", "Cu", "Cu", "Cu", "Cu", "Cu", "Cu", "Cu", "Cu", "Cu", "Cu", "Cu", "Cu", "Cu", "Cu", "Cu", "Cu", "Cu", "Cu", "Cu", "Cu", "Cu", "Cu", "Cu", "Cu", "Cu", "Cu", "Cu", "Cu", "Cu", "Cu", "Cu", "Cu", "Cu", "Cu", "Cu", "Cu", "Cu", "Cu", "Cu", "Cu", "Cu", "Cu", "Cu", "Cu", "Cu", "Cu", "Cu", "Cu", "Cu", "Cu", "Cu"], "cell": [[10.7304, 0.0, 0.0], [0.0, 10.7304, 0.0], [0.0, 0.0, 10.7304]], "positions": [[0.001142, 0.002503, 0.005775], [0.001142, 1.796133, 1.799405], [1.794771, 0.002503, 1.799405], [1.794771, 1.796133, 0.005775], [0.001142, 0.002503, 3.567786], [0.001142, 1.787454, 5.370975], [1.786093, 0.002503, 5.370975], [1.789654, 1.791016, 3.58237], [0.001142, 0.002503, 7.174164], [0.001142, 1.796133, 8.942545], [1.794771, 0.002503, 8.942545], [1.789654, 1.791016, 7.159581], [0.001142, 3.564514, 0.005775], [0.001142, 5.367703, 1.790726], [1.789654, 3.579098, 1.794288], [1.786093, 5.367703, 0.005775], [0.001142, 3.584681, 3.587953], [0.001142, 5.367703, 5.370975], [1.789965, 3.578747, 5.370975], [1.789965, 5.367703, 3.582019], [0.001142, 3.584681, 7.153997], [0.001142, 5.367703, 8.951224], [1.789654, 3.579098, 8.947662], [1.789965, 5.367703, 7.159932], [0.001142, 7.170892, 0.005775], [0.001142, 8.939273, 1.799405], [1.789654, 7.156309, 1.794288], [1.794771, 8.939273, 0.005775], [0.001142, 7.150725, 3.587953], [0.001142, 8.947952, 5.370975], [1.789965, 7.15666, 5.370975], [1.789654, 8.944391, 3.58237], [0.001142, 7.150725, 7.153997], [0.001142, 8.939273, 8.942545], [1.789654, 7.156309, 8.947662], [1.789654, 8.944391, 7.159581], [3.563152, 0.002503, 0.005775], [3.577736, 1.791016, 1.794288], [5.366342, 0.002503, 1.790726], [5.366342, 1.787454, 0.005775], [3.58332, 0.002503, 3.587953], [3.577385, 1.791327, 5.370975], [5.366342, 0.002503, 5.370975], [5.366342, 1.791327, 3.582019], [3.58332, 0.002503, 7.153997], [3.577736, 1.791016, 8.947662], [5.366342, 0.002503, 8.951224], [5.366342, 1.791327, 7.159932], [3.58332, 3.584681, 0.005775], [3.577385, 5.367703, 1.794599], [5.366342, 3.578747, 1.794599], [5.366342, 5.367703, 0.005775], [3.577819, 3.579181, 3.582453], [3.577973, 5.367703, 5.370975], [5.366342, 3.579335, 5.370975], [5.366342, 5.367703, 3.582607], [3.577819, 3.579181, 7.159498], [3.577385, 5.367703, 8.947351], [5.366342, 3.578747, 8.947351], [5.366342, 5.367703, 7.159344], [3.58332, 7.150725, 0.005775], [3.577736, 8.944391, 1.794288], [5.366342, 7.15666, 1.794599], [5.366342, 8.947952, 0.005775], [3.577819, 7.156226, 3.582453], [3.577385, 8.944079, 5.370975], [5.366342, 7.156072, 5.370975], [5.366342, 8.944079, 3.582019], [3.577819, 7.156226, 7.159498], [3.577736, 8.944391, 8.947662], [5.366342, 7.15666, 8.947351], [5.366342, 8.944079, 7.159932], [7.169531, 0.002503, 0.005775], [7.154947, 1.791016, 1.794288], [8.937912, 0.002503, 1.799405], [8.937912, 1.796133, 0.005775], [7.149364, 0.002503, 3.587953], [7.155298, 1.791327, 5.370975], [8.946591, 0.002503, 5.370975], [8.943029, 1.791016, 3.58237], [7.149364, 0.002503, 7.153997], [7.154947, 1.791016, 8.947662], [8.937912, 0.002503, 8.942545], [8.943029, 1.791016, 7.159581], [7.149364, 3.584681, 0.005775], [7.155298, 5.367703, 1.794599], [8.943029, 3.579098, 1.794288], [8.946591, 5.367703, 0.005775], [7.154864, 3.579181, 3.582453], [7.15471, 5.367703, 5.370975], [8.942718, 3.578747, 5.370975], [8.942718, 5.367703, 3.582019], [7.154864, 3.579181, 7.159498], [7.155298, 5.367703, 8.947351], [8.943029, 3.579098, 8.947662], [8.942718, 5.367703, 7.159932], [7.149364, 7.150725, 0.005775], [7.154947, 8.944391, 1.794288], [8.943029, 7.156309, 1.794288], [8.937912, 8.939273, 0.005775], [7.154864, 7.156226, 3.582453], [7.155298, 8.944079, 5.370975], [8.942718, 7.15666, 5.370975], [8.943029, 8.944391, 3.58237], [7.154864, 7.156226, 7.159498], [7.154947, 8.944391, 8.947662], [8.943029, 7.156309, 8.947662], [8.943029, 8.944391, 7.159581]]}, "relaxed_by_dft_angstrom": {"symbols": ["Li", "Cu", "Cu", "Cu", "Cu", "Cu", "Cu", "Cu", "Cu", "Cu", "Cu", "Cu", "Cu", "Cu", "Cu", "Cu", "Cu", "Cu", "Cu", "Cu", "Cu", "Cu", "Cu", "Cu", "Cu", "Cu", "Cu", "Cu", "Cu", "Cu", "Cu", "Cu", "Cu", "Cu", "Cu", "Cu", "Cu", "Cu", "Cu", "Cu", "Cu", "Cu", "Cu", "Cu", "Cu", "Cu", "Cu", "Cu", "Cu", "Cu", "Cu", "Cu", "Cu", "Cu", "Cu", "Cu", "Cu", "Cu", "Cu", "Cu", "Cu", "Cu", "Cu", "Cu", "Cu", "Cu", "Cu", "Cu", "Cu", "Cu", "Cu", "Cu", "Cu", "Cu", "Cu", "Cu", "Cu", "Cu", "Cu", "Cu", "Cu", "Cu", "Cu", "Cu", "Cu", "Cu", "Cu", "Cu", "Cu", "Cu", "Cu", "Cu", "Cu", "Cu", "Cu", "Cu", "Cu", "Cu", "Cu", "Cu", "Cu", "Cu", "Cu", "Cu", "Cu", "Cu", "Cu", "Cu"], "cell": [[10.7304, 0.0, 0.0], [0.0, 10.7304, 0.0], [0.0, 0.0, 10.7304]], "positions": [[0.001142, 0.002503, 0.005775], [0.001142, 1.796133, 1.799405], [1.794772, 0.002503, 1.799405], [1.794772, 1.796133, 0.005775], [0.001142, 0.002503, 3.567786], [0.001142, 1.787454, 5.370975], [1.786093, 0.002503, 5.370975], [1.789654, 1.791016, 3.58237], [0.001142, 0.002503, 7.174164], [0.001142, 1.796133, 8.942545], [1.794772, 0.002503, 8.942545], [1.789654, 1.791016, 7.159581], [0.001142, 3.564514, 0.005775], [0.001142, 5.367703, 1.790726], [1.789654, 3.579098, 1.794288], [1.786093, 5.367703, 0.005775], [0.001142, 3.584681, 3.587953], [0.001142, 5.367703, 5.370975], [1.789966, 3.578747, 5.370975], [1.789966, 5.367703, 3.582019], [0.001142, 3.584681, 7.153997], [0.001142, 5.367703, 8.951224], [1.789654, 3.579098, 8.947662], [1.789966, 5.367703, 7.159932], [0.001142, 7.170892, 0.005775], [0.001142, 8.939273, 1.799405], [1.789654, 7.156309, 1.794288], [1.794772, 8.939273, 0.005775], [0.001142, 7.150725, 3.587953], [0.001142, 8.947952, 5.370975], [1.789966, 7.15666, 5.370975], [1.789654, 8.944391, 3.58237], [0.001142, 7.150725, 7.153997], [0.001142, 8.939273, 8.942545], [1.789654, 7.156309, 8.947662], [1.789654, 8.944391, 7.159581], [3.563153, 0.002503, 0.005775], [3.577736, 1.791016, 1.794288], [5.366342, 0.002503, 1.790726], [5.366342, 1.787454, 0.005775], [3.58332, 0.002503, 3.587953], [3.577385, 1.791327, 5.370975], [5.366342, 0.002503, 5.370975], [5.366342, 1.791327, 3.582019], [3.58332, 0.002503, 7.153997], [3.577736, 1.791016, 8.947662], [5.366342, 0.002503, 8.951224], [5.366342, 1.791327, 7.159932], [3.58332, 3.584681, 0.005775], [3.577385, 5.367703, 1.794599], [5.366342, 3.578747, 1.794599], [5.366342, 5.367703, 0.005775], [3.577819, 3.579181, 3.582453], [3.577973, 5.367703, 5.370975], [5.366342, 3.579335, 5.370975], [5.366342, 5.367703, 3.582607], [3.577819, 3.579181, 7.159498], [3.577385, 5.367703, 8.947351], [5.366342, 3.578747, 8.947351], [5.366342, 5.367703, 7.159344], [3.58332, 7.150725, 0.005775], [3.577736, 8.944391, 1.794288], [5.366342, 7.15666, 1.794599], [5.366342, 8.947952, 0.005775], [3.577819, 7.156226, 3.582453], [3.577385, 8.944079, 5.370975], [5.366342, 7.156072, 5.370975], [5.366342, 8.944079, 3.582019], [3.577819, 7.156226, 7.159498], [3.577736, 8.944391, 8.947662], [5.366342, 7.15666, 8.947351], [5.366342, 8.944079, 7.159932], [7.169531, 0.002503, 0.005775], [7.154947, 1.791016, 1.794288], [8.937912, 0.002503, 1.799405], [8.937912, 1.796133, 0.005775], [7.149364, 0.002503, 3.587953], [7.155298, 1.791327, 5.370975], [8.946591, 0.002503, 5.370975], [8.943029, 1.791016, 3.58237], [7.149364, 0.002503, 7.153997], [7.154947, 1.791016, 8.947662], [8.937912, 0.002503, 8.942545], [8.943029, 1.791016, 7.159581], [7.149364, 3.584681, 0.005775], [7.155298, 5.367703, 1.794599], [8.943029, 3.579098, 1.794288], [8.946591, 5.367703, 0.005775], [7.154864, 3.579181, 3.582453], [7.15471, 5.367703, 5.370975], [8.942718, 3.578747, 5.370975], [8.942718, 5.367703, 3.582019], [7.154864, 3.579181, 7.159498], [7.155298, 5.367703, 8.947351], [8.943029, 3.579098, 8.947662], [8.942718, 5.367703, 7.159932], [7.149364, 7.150725, 0.005775], [7.154947, 8.944391, 1.794288], [8.943029, 7.156309, 1.794288], [8.937912, 8.939273, 0.005775], [7.154864, 7.156226, 3.582453], [7.155298, 8.944079, 5.370975], [8.942718, 7.15666, 5.370975], [8.943029, 8.944391, 3.58237], [7.154864, 7.156226, 7.159498], [7.154947, 8.944391, 8.947662], [8.943029, 7.156309, 8.947662], [8.943029, 8.944391, 7.159581]]}}, {"cell": "close-packed stack, pure, with no fault", "dft_version": "0.2.0", "k_mesh": [17, 17, 6], "energy_eV": -159149.63501118048, "stress_GPa": [[0.0188, -0.0, 0.0], [-0.0, 0.0188, -0.0], [0.0, -0.0, -0.026]], "total_site_moment_bohr_magnetons": 0.0, "start_made_by": "the ideal lattice", "start_angstrom": {"symbols": ["Cu", "Cu", "Cu", "Cu", "Cu", "Cu", "Cu", "Cu", "Cu", "Cu", "Cu", "Cu", "Cu", "Cu", "Cu", "Cu", "Cu", "Cu", "Cu", "Cu", "Cu", "Cu", "Cu", "Cu"], "cell": [[5.058642, -0.0, 0.0], [2.529321, 4.380912, 0.0], [0.0, -0.0, 12.391091]], "positions": [[0.0, 0.0, 0.0], [1.26466, 2.190456, 0.0], [2.529321, -0.0, 0.0], [3.793981, 2.190456, 0.0], [1.26466, 0.730152, 2.065182], [2.529321, 2.920608, 2.065182], [3.793981, 0.730152, 2.065182], [5.058642, 2.920608, 2.065182], [2.529321, 1.460304, 4.130364], [3.793981, 3.65076, 4.130364], [5.058642, 1.460304, 4.130364], [6.323302, 3.65076, 4.130364], [3.793981, 2.190456, 6.195546], [2.529321, -0.0, 6.195546], [1.26466, 2.190456, 6.195546], [0.0, -0.0, 6.195546], [5.058642, 2.920608, 8.260728], [3.793981, 0.730152, 8.260728], [2.529321, 2.920608, 8.260728], [1.26466, 0.730152, 8.260728], [6.323302, 3.65076, 10.32591], [5.058642, 1.460304, 10.32591], [3.793981, 3.65076, 10.32591], [2.529321, 1.460304, 10.32591]]}, "relaxed_by_dft_angstrom": {"symbols": ["Cu", "Cu", "Cu", "Cu", "Cu", "Cu", "Cu", "Cu", "Cu", "Cu", "Cu", "Cu", "Cu", "Cu", "Cu", "Cu", "Cu", "Cu", "Cu", "Cu", "Cu", "Cu", "Cu", "Cu"], "cell": [[5.058642, 0.0, 0.0], [2.529321, 4.380912, 0.0], [0.0, 0.0, 12.391091]], "positions": [[-0.0, -0.0, 0.0], [1.26466, 2.190456, 0.0], [2.529321, -0.0, 0.0], [3.793981, 2.190456, 0.0], [1.26466, 0.730152, 2.065182], [2.529321, 2.920608, 2.065182], [3.793981, 0.730152, 2.065182], [5.058642, 2.920608, 2.065182], [2.529321, 1.460304, 4.130364], [3.793981, 3.65076, 4.130364], [5.058642, 1.460304, 4.130364], [6.323302, 3.65076, 4.130364], [3.793981, 2.190456, 6.195546], [2.529321, -0.0, 6.195546], [1.26466, 2.190456, 6.195546], [-0.0, -0.0, 6.195546], [5.058642, 2.920608, 8.260728], [3.793981, 0.730152, 8.260728], [2.529321, 2.920608, 8.260728], [1.26466, 0.730152, 8.260728], [6.323302, 3.65076, 10.32591], [5.058642, 1.460304, 10.32591], [3.793981, 3.65076, 10.32591], [2.529321, 1.460304, 10.32591]]}}, {"cell": "close-packed stack, pure, with a fault", "dft_version": "0.2.0", "k_mesh": [17, 17, 6], "energy_eV": -159149.56436518327, "stress_GPa": [[0.0863, -0.001, 0.0045], [-0.001, 0.0851, -0.0026], [0.0045, -0.0026, -0.3107]], "total_site_moment_bohr_magnetons": 0.0, "start_made_by": "the ideal lattice", "start_angstrom": {"symbols": ["Cu", "Cu", "Cu", "Cu", "Cu", "Cu", "Cu", "Cu", "Cu", "Cu", "Cu", "Cu", "Cu", "Cu", "Cu", "Cu", "Cu", "Cu", "Cu", "Cu", "Cu", "Cu", "Cu", "Cu"], "cell": [[5.058642, -0.0, 0.0], [2.529321, 4.380912, 0.0], [-1.26466, 0.730152, 12.391091]], "positions": [[0.0, 0.0, 0.0], [1.26466, 2.190456, 0.0], [2.529321, -0.0, 0.0], [3.793981, 2.190456, 0.0], [1.26466, 0.730152, 2.065182], [2.529321, 2.920608, 2.065182], [3.793981, 0.730152, 2.065182], [5.058642, 2.920608, 2.065182], [2.529321, 1.460304, 4.130364], [3.793981, 3.65076, 4.130364], [5.058642, 1.460304, 4.130364], [6.323302, 3.65076, 4.130364], [3.793981, 2.190456, 6.195546], [5.058642, 4.380912, 6.195546], [1.26466, 2.190456, 6.195546], [2.529321, 4.380912, 6.195546], [5.058642, 2.920608, 8.260728], [3.793981, 0.730152, 8.260728], [2.529321, 2.920608, 8.260728], [1.26466, 0.730152, 8.260728], [1.26466, 3.65076, 10.32591], [0.0, 1.460304, 10.32591], [3.793981, 3.65076, 10.32591], [2.529321, 1.460304, 10.32591]]}, "relaxed_by_dft_angstrom": {"symbols": ["Cu", "Cu", "Cu", "Cu", "Cu", "Cu", "Cu", "Cu", "Cu", "Cu", "Cu", "Cu", "Cu", "Cu", "Cu", "Cu", "Cu", "Cu", "Cu", "Cu", "Cu", "Cu", "Cu", "Cu"], "cell": [[5.058642, 0.0, 0.0], [2.529321, 4.380912, 0.0], [-1.26466, 0.730152, 12.391091]], "positions": [[2.9e-05, -1.7e-05, 0.003569], [1.264689, 2.190439, 0.003569], [2.52935, -1.7e-05, 0.003569], [3.79401, 2.190439, 0.003569], [1.264682, 0.730139, 2.069665], [2.529342, 2.920595, 2.069665], [3.794003, 0.730139, 2.069665], [5.058663, 2.920595, 2.069665], [2.52933, 1.460299, 4.131481], [3.793991, 3.650755, 4.131481], [5.058651, 1.460299, 4.131481], [6.323312, 3.650755, 4.131481], [3.793972, 2.190461, 6.194429], [5.058632, 4.380917, 6.194429], [1.264651, 2.190461, 6.194429], [2.529311, 4.380917, 6.194429], [5.05862, 2.920621, 8.256245], [3.79396, 0.730165, 8.256245], [2.529299, 2.920621, 8.256245], [1.264639, 0.730165, 8.256245], [1.264631, 3.650777, 10.322341], [-2.9e-05, 1.460321, 10.322341], [3.793952, 3.650777, 10.322341], [2.529292, 1.460321, 10.322341]]}}, {"cell": "close-packed stack, one Li, with no fault", "k_mesh": [17, 17, 6], "energy_eV": -152723.59275677532, "stress_GPa": [[0.0216, 0.0, 0.0], [0.0, 0.0216, -0.0], [0.0, -0.0, -0.2701]], "total_site_moment_bohr_magnetons": 0.0, "start_made_by": "the ideal lattice", "start_angstrom": {"symbols": ["Li", "Cu", "Cu", "Cu", "Cu", "Cu", "Cu", "Cu", "Cu", "Cu", "Cu", "Cu", "Cu", "Cu", "Cu", "Cu", "Cu", "Cu", "Cu", "Cu", "Cu", "Cu", "Cu", "Cu"], "cell": [[5.060056, 0.0, 0.0], [2.530028, 4.382137, 0.0], [0.0, -0.0, 12.394556]], "positions": [[0.0, 0.0, 0.0], [1.265014, 2.191069, 0.0], [2.530028, 0.0, 0.0], [3.795042, 2.191069, 0.0], [1.265014, 0.730356, 2.065759], [2.530028, 2.921425, 2.065759], [3.795042, 0.730356, 2.065759], [5.060056, 2.921425, 2.065759], [2.530028, 1.460712, 4.131519], [3.795042, 3.651781, 4.131519], [5.060056, 1.460712, 4.131519], [6.32507, 3.651781, 4.131519], [3.795042, 2.191069, 6.197278], [2.530028, -0.0, 6.197278], [1.265014, 2.191069, 6.197278], [-0.0, -0.0, 6.197278], [5.060056, 2.921425, 8.263037], [3.795042, 0.730356, 8.263037], [2.530028, 2.921425, 8.263037], [1.265014, 0.730356, 8.263037], [6.32507, 3.651781, 10.328796], [5.060056, 1.460712, 10.328796], [3.795042, 3.651781, 10.328796], [2.530028, 1.460712, 10.328796]]}, "relaxed_by_dft_angstrom": {"symbols": ["Li", "Cu", "Cu", "Cu", "Cu", "Cu", "Cu", "Cu", "Cu", "Cu", "Cu", "Cu", "Cu", "Cu", "Cu", "Cu", "Cu", "Cu", "Cu", "Cu", "Cu", "Cu", "Cu", "Cu"], "cell": [[5.060056, 0.0, 0.0], [2.530028, 4.382137, 0.0], [0.0, 0.0, 12.394556]], "positions": [[-0.0, 0.0, -0.0], [1.265014, 2.191069, -0.0], [2.530028, 0.0, -0.0], [3.795042, 2.191069, -0.0], [1.270226, 0.733365, 2.078022], [2.530028, 2.915407, 2.078022], [3.78983, 0.733365, 2.078022], [5.060056, 2.921425, 2.040942], [2.530028, 1.460712, 4.153585], [3.796934, 3.650689, 4.129065], [5.060056, 1.462897, 4.129065], [6.323178, 3.650689, 4.129065], [3.795042, 2.191069, 6.197278], [2.530028, 0.0, 6.197278], [1.265014, 2.191069, 6.197278], [-0.0, 0.0, 6.197278], [5.060056, 2.921425, 8.240971], [3.79315, 0.731449, 8.265491], [2.530028, 2.91924, 8.265491], [1.266906, 0.731449, 8.265491], [6.319858, 3.648772, 10.316534], [5.060056, 1.46673, 10.316534], [3.800254, 3.648772, 10.316534], [2.530028, 1.460712, 10.353614]]}}, {"cell": "close-packed stack, one Li in layer 1 from a fault", "k_mesh": [17, 17, 6], "energy_eV": -152723.5401349, "stress_GPa": [[0.0469, 0.0002, 0.009], [0.0002, 0.0472, -0.0052], [0.009, -0.0052, -0.4747]], "total_site_moment_bohr_magnetons": 0.0, "start_made_by": "the ideal lattice", "start_angstrom": {"symbols": ["Li", "Cu", "Cu", "Cu", "Cu", "Cu", "Cu", "Cu", "Cu", "Cu", "Cu", "Cu", "Cu", "Cu", "Cu", "Cu", "Cu", "Cu", "Cu", "Cu", "Cu", "Cu", "Cu", "Cu"], "cell": [[5.060056, 0.0, 0.0], [2.530028, 4.382137, 0.0], [-1.265014, 0.730356, 12.394556]], "positions": [[0.0, 0.0, 0.0], [1.265014, 2.191069, 0.0], [2.530028, 0.0, 0.0], [3.795042, 2.191069, 0.0], [1.265014, 0.730356, 2.065759], [2.530028, 2.921425, 2.065759], [3.795042, 0.730356, 2.065759], [5.060056, 2.921425, 2.065759], [2.530028, 1.460712, 4.131519], [3.795042, 3.651781, 4.131519], [5.060056, 1.460712, 4.131519], [6.32507, 3.651781, 4.131519], [3.795042, 2.191069, 6.197278], [5.060056, 4.382137, 6.197278], [1.265014, 2.191069, 6.197278], [2.530028, 4.382137, 6.197278], [5.060056, 2.921425, 8.263037], [3.795042, 0.730356, 8.263037], [2.530028, 2.921425, 8.263037], [1.265014, 0.730356, 8.263037], [1.265014, 3.651781, 10.328796], [0.0, 1.460712, 10.328796], [3.795042, 3.651781, 10.328796], [2.530028, 1.460712, 10.328796]]}, "relaxed_by_dft_angstrom": {"symbols": ["Li", "Cu", "Cu", "Cu", "Cu", "Cu", "Cu", "Cu", "Cu", "Cu", "Cu", "Cu", "Cu", "Cu", "Cu", "Cu", "Cu", "Cu", "Cu", "Cu", "Cu", "Cu", "Cu", "Cu"], "cell": [[5.060056, 0.0, 0.0], [2.530028, 4.382137, 0.0], [-1.265014, 0.730356, 12.394556]], "positions": [[0.000139, -8e-05, 2e-05], [1.271158, 2.187521, 0.004588], [2.530315, 0.007032, 0.003661], [3.789096, 2.187304, 0.003661], [1.26965, 0.732595, 2.081444], [2.530408, 2.916291, 2.081444], [3.790552, 0.732949, 2.082098], [5.059799, 2.921573, 2.042759], [2.529513, 1.46101, 4.155027], [3.797222, 3.650523, 4.130447], [5.060596, 1.463574, 4.129105], [6.322862, 3.649883, 4.129105], [3.796727, 2.190893, 6.196667], [5.061051, 4.380765, 6.196667], [1.263244, 2.192091, 6.200633], [2.529006, 4.382727, 6.191343], [5.056392, 2.92354, 8.255009], [3.795024, 0.730366, 8.261676], [2.533452, 2.92364, 8.253261], [1.264807, 0.726283, 8.253261], [1.264948, 3.645585, 10.315364], [0.005333, 1.463867, 10.315364], [3.79487, 3.65188, 10.347955], [2.52462, 1.463834, 10.314997]]}}, {"cell": "close-packed stack, one Li in layer 2 from a fault", "k_mesh": [17, 17, 6], "energy_eV": -152723.52270421543, "stress_GPa": [[0.0755, 0.0037, 0.011], [0.0037, 0.0798, -0.0063], [0.011, -0.0063, -0.5225]], "total_site_moment_bohr_magnetons": 0.0, "start_made_by": "the ideal lattice", "start_angstrom": {"symbols": ["Cu", "Cu", "Cu", "Cu", "Li", "Cu", "Cu", "Cu", "Cu", "Cu", "Cu", "Cu", "Cu", "Cu", "Cu", "Cu", "Cu", "Cu", "Cu", "Cu", "Cu", "Cu", "Cu", "Cu"], "cell": [[5.060056, 0.0, 0.0], [2.530028, 4.382137, 0.0], [-1.265014, 0.730356, 12.394556]], "positions": [[0.0, 0.0, 0.0], [1.265014, 2.191069, 0.0], [2.530028, 0.0, 0.0], [3.795042, 2.191069, 0.0], [1.265014, 0.730356, 2.065759], [2.530028, 2.921425, 2.065759], [3.795042, 0.730356, 2.065759], [5.060056, 2.921425, 2.065759], [2.530028, 1.460712, 4.131519], [3.795042, 3.651781, 4.131519], [5.060056, 1.460712, 4.131519], [6.32507, 3.651781, 4.131519], [3.795042, 2.191069, 6.197278], [5.060056, 4.382137, 6.197278], [1.265014, 2.191069, 6.197278], [2.530028, 4.382137, 6.197278], [5.060056, 2.921425, 8.263037], [3.795042, 0.730356, 8.263037], [2.530028, 2.921425, 8.263037], [1.265014, 0.730356, 8.263037], [1.265014, 3.651781, 10.328796], [0.0, 1.460712, 10.328796], [3.795042, 3.651781, 10.328796], [2.530028, 1.460712, 10.328796]]}, "relaxed_by_dft_angstrom": {"symbols": ["Cu", "Cu", "Cu", "Cu", "Li", "Cu", "Cu", "Cu", "Cu", "Cu", "Cu", "Cu", "Cu", "Cu", "Cu", "Cu", "Cu", "Cu", "Cu", "Cu", "Cu", "Cu", "Cu", "Cu"], "cell": [[5.060056, 0.0, 0.0], [2.530028, 4.382137, 0.0], [-1.265014, 0.730356, 12.394556]], "positions": [[-0.005995, -0.003328, -0.006377], [1.264899, 2.197925, -0.006377], [2.536335, -0.003641, -0.007481], [3.795279, 2.190932, 0.023342], [1.265159, 0.730273, 2.06772], [2.530605, 2.921092, 2.070637], [3.794971, 0.730917, 2.07039], [5.059535, 2.921206, 2.07039], [2.535156, 1.463546, 4.144639], [3.795152, 3.645924, 4.144639], [5.054571, 1.463879, 4.144263], [6.32489, 3.651885, 4.107931], [3.795246, 2.190951, 6.219625], [5.061899, 4.381073, 6.195021], [1.26473, 2.193134, 6.192129], [2.528097, 4.38135, 6.192129], [5.062169, 2.921432, 8.261207], [3.796092, 0.728522, 8.261207], [2.52782, 2.922699, 8.255625], [1.263859, 0.731023, 8.256144], [1.268499, 3.649769, 10.321869], [-5e-06, 1.460715, 10.329814], [3.791667, 3.649689, 10.318534], [2.530152, 1.464681, 10.318534]]}}, {"cell": "close-packed stack, one Li in layer 3 from a fault", "k_mesh": [17, 17, 6], "energy_eV": -152723.5210608121, "stress_GPa": [[0.0998, 0.0039, 0.0101], [0.0039, 0.1042, -0.0058], [0.0101, -0.0058, -0.5175]], "total_site_moment_bohr_magnetons": 0.0, "start_made_by": "the ideal lattice", "start_angstrom": {"symbols": ["Cu", "Cu", "Cu", "Cu", "Cu", "Cu", "Cu", "Cu", "Li", "Cu", "Cu", "Cu", "Cu", "Cu", "Cu", "Cu", "Cu", "Cu", "Cu", "Cu", "Cu", "Cu", "Cu", "Cu"], "cell": [[5.060056, 0.0, 0.0], [2.530028, 4.382137, 0.0], [-1.265014, 0.730356, 12.394556]], "positions": [[0.0, 0.0, 0.0], [1.265014, 2.191069, 0.0], [2.530028, 0.0, 0.0], [3.795042, 2.191069, 0.0], [1.265014, 0.730356, 2.065759], [2.530028, 2.921425, 2.065759], [3.795042, 0.730356, 2.065759], [5.060056, 2.921425, 2.065759], [2.530028, 1.460712, 4.131519], [3.795042, 3.651781, 4.131519], [5.060056, 1.460712, 4.131519], [6.32507, 3.651781, 4.131519], [3.795042, 2.191069, 6.197278], [5.060056, 4.382137, 6.197278], [1.265014, 2.191069, 6.197278], [2.530028, 4.382137, 6.197278], [5.060056, 2.921425, 8.263037], [3.795042, 0.730356, 8.263037], [2.530028, 2.921425, 8.263037], [1.265014, 0.730356, 8.263037], [1.265014, 3.651781, 10.328796], [0.0, 1.460712, 10.328796], [3.795042, 3.651781, 10.328796], [2.530028, 1.460712, 10.328796]]}, "relaxed_by_dft_angstrom": {"symbols": ["Cu", "Cu", "Cu", "Cu", "Cu", "Cu", "Cu", "Cu", "Li", "Cu", "Cu", "Cu", "Cu", "Cu", "Cu", "Cu", "Cu", "Cu", "Cu", "Cu", "Cu", "Cu", "Cu", "Cu"], "cell": [[5.060056, 0.0, 0.0], [2.530028, 4.382137, 0.0], [-1.265014, 0.730356, 12.394556]], "positions": [[-0.000342, 0.000198, -0.018543], [1.263817, 2.19176, 0.00559], [2.53036, -0.001367, 0.006482], [3.796392, 2.191464, 0.006482], [1.260068, 0.727469, 2.05894], [2.530055, 2.927152, 2.05894], [3.800377, 0.727276, 2.058843], [5.060201, 2.921341, 2.092368], [2.530016, 1.460719, 4.132979], [3.795088, 3.651754, 4.132343], [5.060043, 1.460755, 4.1325], [6.325027, 3.651771, 4.1325], [3.800038, 2.193958, 6.207406], [5.060051, 4.376366, 6.207406], [1.259629, 2.194178, 6.207641], [2.529926, 4.382196, 6.173324], [5.059515, 2.921737, 8.280764], [3.796688, 0.729406, 8.256924], [2.530251, 2.923757, 8.255686], [1.263106, 0.728997, 8.255686], [1.267128, 3.650416, 10.325457], [0.002239, 1.459564, 10.325457], [3.793125, 3.652888, 10.32943], [2.527988, 1.46189, 10.320953]]}}], "run_times": ["r²SCAN equation of state in the DFT code (1 atoms): 16 s on 16 vCPUs (Intel Xeon).", "vibrations with the learned potential PET-OMat (108 atoms): 66 s on 16 vCPUs (Intel Xeon).", "search for sites, and vibrations, with the learned potential PET-OMat (108 atoms): 133 s on 16 vCPUs (AMD EPYC).", "r²SCAN relaxation, 4 runs (24 to 108 atoms): 39 to 269 s each on 16 vCPUs (AMD EPYC, Intel Xeon).", "r²SCAN relaxation, 4 runs (24 atoms): 69 to 480 s each on 60 vCPUs (AMD EPYC).", "search for states of lower symmetry with the learned potential PET-OMat (24 atoms): 19 s on 16 vCPUs (AMD EPYC)."]}